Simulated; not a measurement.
{"formula": "Na3PuV2S6", "space_group": "C2/m", "property": "orbital make-up of the electronic states", "method": {"name": "r²SCAN, with Löwdin's projections of the states", "program": "our DFT code", "known_error": "In our tests on 61 crystals, our DFT code and VASP agreed within 0.05 eV on a centre and 1 point on a share nine times in ten, but another choice of orbitals often changes a share by 10 to 60% of itself, and typically moves a centre by 0.1 eV, or by 0.3 for an early metal's d and 0.7 for a metal's p."}, "notes": ["Our DFT code projects the states on free atoms' orbitals, made orthogonal by Löwdin's method, and our own script averages over energy, so counts and shares are approximate.", "A shell's centre is the mean energy of the middle 80% of its filled states, over all its element's atoms, and its marks are the means around their 10% and 90% points. Its count includes its share of the bonds, so a formally empty shell has one too.", "In reality the 5f states of Pu are much changed by spin–orbit coupling and by correlation, which are left out, so their figures are only a rough guide.", "The shares of the highest filled and the lowest empty state are means over any states that are degenerate with them. Those within 0.3 eV can differ, since a flatter band nearby can outweigh that state.", "The rest of the states lies in shells that aren't named, such as most elements' outer s, or in no orbital, as between the atoms. Most metals' empty p shells aren't projected on, so their neighbours' counts and shares take in part of that weight.", "The d shell of Pu is wide enough to take in part of the neighbours' states, so its weight in the filled states can be too high.", "The remaining notes are on the crystal's structure and ground state.", "A partly filled 5f shell has several states in r²SCAN, and a calculation can end in one that is up to 0.1 eV per atom above the lowest, with another gap and another ranking of the magnetic orders.", "r²SCAN puts the filled 5f levels of plutonium too high and the empty ones too low, so the real gap may be much wider than r²SCAN's.", "r²SCAN can choose the wrong magnetic order, or give one to a crystal that really has none."], "caution": "The crystal's structure or ground state is in some doubt; see the notes after the results.", "values": {"filled_shells": {"Pu 6d": {"electrons_per_atom": 2.4, "centre_eV": null, "lower_mark_eV": null, "upper_mark_eV": -2.3}, "Pu 5f": {"electrons_per_atom": 5.1, "centre_eV": -1.53, "lower_mark_eV": -2.9, "upper_mark_eV": -0.6}, "V 3d": {"electrons_per_atom": 3.6, "centre_eV": -1.65, "lower_mark_eV": -4.7, "upper_mark_eV": -0.2}, "S 3p": {"electrons_per_atom": 4.8, "centre_eV": -3.21, "lower_mark_eV": -4.7, "upper_mark_eV": -1.9}}, "shares_within_0.3_eV_of_the_valence_band_top_percent": {"V 3d": 80, "S 3p": 12, "Pu 5f": 4, "Pu 6d": 1, "the rest": 3}, "shares_within_0.3_eV_of_the_conduction_band_bottom_percent": {"Pu 5f": 61, "V 3d": 22, "S 3p": 15, "the rest": 2}, "shares_of_the_highest_filled_state_percent": {"V 3d": 82, "S 3p": 13, "Pu 5f": 2, "the rest": 3}, "shares_of_the_lowest_empty_state_percent": {"Pu 5f": 74, "V 3d": 16, "S 3p": 9, "the rest": 1}, "other_spins_edge_below_the_valence_band_top_eV": 1.33, "other_spins_edge_above_the_conduction_band_bottom_eV": 1.34, "top_and_bottom_have_opposite_spins": false}, "structure": {"cell": {"a": 6.404, "b": 11.161, "c": 6.942, "beta": 108.21}, "sites": [["Na", "2a", 0, 0, 0], ["Na", "4g", 0, 0.3375, 0], ["Pu", "2d", 0, 0.5, 0.5], ["V", "4h", 0, 0.1663, 0.5], ["S", "4i", 0.2152, 0, 0.7148], ["S", "8j", 0.2504, 0.1791, 0.2873]], "relaxed_in": "r²SCAN", "starting_structure": "a calculated one from the Alexandria database"}, "ground_state": {"method": "r²SCAN", "program": "our DFT code", "energy_above_hull_meV_per_atom": 3, "magnetic_order": "ferromagnetic"}, "notes_on_the_results": {"notes": ["Part of Pu 6d lies far down, among the s bands, which pull its lower mark down to −13.1 eV, and can pull its centre too, which comes out at −5.80 eV, so neither is given as a value.", "Energies are from the valence-band top, and states are counted down to −12 eV, or −17 for Pu 6d, V 3d and S 3p. A shell may have gaps between its marks, so its centre is a mean and needn't be a level. Weight in a distant band can pull a mark far out, and the centre too.", "The remaining notes are on the crystal's structure and ground state.", "The ground state's moments on plutonium are the spins alone, without the orbital moments that spin–orbit coupling brings. The real moments on plutonium, and their order, may be quite different, or they may vanish."]}, "run_times": {"this_property": ["Our DFT code, r²SCAN single point with density of states (12 atoms, 180 k-points, 1,089-point k-mesh for the density of states, spin-polarised): 2.2 min on 16 vCPUs (Intel Xeon)."]}}